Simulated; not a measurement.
{"formula": "Ag2SnSeS2", "space_group": "Cmc2_1", "property": "Raman spectrum", "method": {"name": "harmonic modes at Γ, from force constants by displacements in r²SCAN+rVV10, and Born charges and Raman tensors by perturbation theory in r²SCAN, with Placzek's formula for a powder's areas at 532 nm and 300 K, off resonance", "program": "The DFT code, with our own scripts for the modes, their symmetries and their areas", "known_error": "In our tests on 40 insulators, half of 110 measured Raman lines were met within 1.4%, and nine in ten within 7%."}, "notes": ["Strongest means of largest area. Widths aren't calculated, and a narrow line may stand taller.", "Stability away from Γ wasn't calculated.", "The values leave out spin–orbit coupling.", "The remaining notes are on the crystal's structure and ground state.", "r²SCAN+rVV10 puts Cu's and Ag's filled d levels too high, so such a compound's gap is typically 0.6 to 1.1 eV too narrow, and can close."], "caution": "Some of these results are doubtful; see the notes after them.", "structure": {"cell": {"a": 12.282, "b": 7.174, "c": 6.843}, "sites": [["Ag", "8b", 0.1741, 0.1448, 0], ["Sn", "4a", 0, 0.3286, 0.4623], ["Se", "4a", 0, 0.3274, 0.845], ["S", "8b", 0.164, 0.1797, 0.3644]], "relaxed_in": "r²SCAN+rVV10", "starting_structure": "a calculated one from the Alexandria database"}, "values": {"lines_allowed_by_symmetry": 33, "strongest_line_cm-1": null, "strongest_line_percent_of_area": null, "strongest_line_efficiency_1e-9_per_cm_per_sr": null, "total_efficiency_1e-9_per_cm_per_sr": null, "lines": [{"frequency_cm-1": 20, "symmetry": "A2", "area_percent_of_strongest": null, "kinetic_energy_and_motion": "Ag 76%"}, {"frequency_cm-1": 67, "symmetry": "A1", "area_percent_of_strongest": null, "kinetic_energy_and_motion": "Sn 42%, Ag 37%, Se 19%"}, {"frequency_cm-1": 121, "symmetry": "A2", "area_percent_of_strongest": null, "kinetic_energy_and_motion": "Se 81%"}, {"frequency_cm-1": 179, "symmetry": "A1", "area_percent_of_strongest": null, "kinetic_energy_and_motion": "Se 65%, Sn 30%"}, {"frequency_cm-1": 220, "symmetry": "B1", "area_percent_of_strongest": null, "kinetic_energy_and_motion": "S 94%; stretches Ag–S"}, {"frequency_cm-1": 223, "symmetry": "A2", "area_percent_of_strongest": null, "kinetic_energy_and_motion": "S 93%; stretches Ag–S"}, {"frequency_cm-1": 226, "symmetry": "A1", "area_percent_of_strongest": null, "kinetic_energy_and_motion": "S 61%, Se 24%; stretches Ag–S"}, {"frequency_cm-1": 240, "symmetry": "A1", "area_percent_of_strongest": null, "kinetic_energy_and_motion": "S 86%; stretches Ag–S"}, {"frequency_cm-1": 354, "symmetry": "A1", "area_percent_of_strongest": null, "kinetic_energy_and_motion": "S 89%; stretches Sn–S"}, {"frequency_cm-1": 364, "symmetry": "B1", "area_percent_of_strongest": null, "kinetic_energy_and_motion": "S 77%, Sn 22%; stretches Sn–S"}], "other_lines_cm-1": [23, 24, 28, 43, 49, 49, 55, 59, 96, 97, 102, 115, 117, 131, 194, 195, 208, 219, 236, 243, 250, 343, 363], "optical_modes_by_where_symmetry_allows_them": {"Raman": "8A2", "Raman and infrared": "9A1 + 7B1 + 9B2"}, "mean_electronic_permittivity": null}, "ground_state": {"method": "r²SCAN+rVV10", "program": "dft", "energy_above_hull_meV_per_atom": 40, "magnetic_order": "none"}, "notes_on_the_results": {"notes": ["Of the 33 lines, 10 are described in full.", "In r²SCAN+rVV10 the least direct gap is only 0.43 eV, which is too small for us to rely on a response of third order.", "The program's own bound on the numerical error of the Raman tensors, in r²SCAN, stayed over a quarter of their largest entry on the meshes that were tried. That happens where the bands are light and the gap is narrow, and here the gap on the k-mesh is about 0.5 eV.", "The response to a field didn't converge with the k-points.", "The DFT code puts the error of ε∞ at 0.62. So the lines' areas, the permittivity and any longitudinal frequency are unsettled, and nothing that rests on them counts as a value.", "Its lines under 50 cm⁻¹ aren't counted among the strongest, in the shares or in the efficiencies. They lie close to the laser's own line, and their areas go nearly as the inverse square of an unsure frequency. As calculated, and in percent of the strongest line above 50 cm⁻¹, those areas are 3 at 20, 10 at 23, 1 at 24, 24 at 28, 1 at 43, 3 at 49 and under 1 at 49 cm⁻¹.", "By the unsettled areas, the line of largest area above 50 cm⁻¹, at 354 cm⁻¹ and of symmetry A1, has an efficiency of 35000 × 10⁻⁹ per cm and steradian, and 41% of the area of all the transverse lines above 50 cm⁻¹. Together, they have 85361 in the same unit.", "The Raman tensors hadn't settled with the k-points and the real-space grids. The DFT code bounds their error by 428% of the largest entry, and a strength goes as their square.", "With a least direct gap of only 0.43 eV in r²SCAN+rVV10, the Raman strengths are rough, and in our test a gap of 1.2 eV gave ZnO the wrong strongest line. They grow fast as a gap narrows, so any error in the gap shows in them, and a laser of 2.33 eV that is near the real gap, or above it, gives other strengths, by resonance.", "Polar modes are given at their transverse frequencies, with only the Raman area that is scattered near those. Their longitudinal and oblique waves scatter at other frequencies, up to 381 cm⁻¹, and are left out of the lines, the total and the shares."]}, "run_times": {"this_property": ["r²SCAN+rVV10 finite-difference Γ-point phonons with their ground state, 2 runs (12 atoms): 5.4 min (128 k-points) and 32 min (576 k-points) on 16 vCPUs.", "r²SCAN DFPT permittivity and Born charges with their ground state (12 atoms, 128 k-points, 1,024-point k-mesh for the field's response in a reduced basis): 4.3 min on 16 vCPUs (AMD EPYC).", "r²SCAN DFPT permittivity and Born charges with their ground state (12 atoms, 576 k-points, 3,072-point k-mesh for the field's response in a reduced basis): 48 min on 32 vCPUs (AMD EPYC).", "r²SCAN DFPT Raman tensors and χ⁽²⁾ with their ground state, 3 runs (12 atoms): from 32 min (4×4×4 k-mesh, 8×8×8 k-mesh for the field's response in a reduced basis) to 47 min (5×5×5 k-mesh, 10×10×10 k-mesh for the field's response in a reduced basis) on 16 vCPUs (AMD EPYC), summing to 2.1 h.", "r²SCAN single point (12 atoms, 128 k-points): 24 s on 4 vCPUs (AMD EPYC).", "Together these used 70 vCPU-hours."]}}